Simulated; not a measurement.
{"property": "formation energy and charge levels of a defect in a 2D semiconductor or insulator", "host": "monolayer MoTe₂ (2H)", "formula": "MoTe2", "defect": "Co on a site of Mo beside O on a site of Te", "symbol": "Co_Mo–O_Te", "series": ["Atoms on a site of Mo, beside O on a site of Te, in monolayer MoTe₂, with what is put in changing", "Monolayers with Co on the site of a cation beside O on the site of an anion, with the host changing"], "method": "Plane-wave PAW DFT in our DFT code, on a free-standing monolayer that repeats only in its plane, with no symmetry and no vibrations. r²SCAN+rVV10 made 98 rough relaxations in a cell of 36 sites at one k-point, from different sites, remade bonds, random moves and net spins, and from the lowest neutral shapes among 120 relaxations in a learned potential. The search had no starts from the learned potential PET-MAD. In 3,051 other cases its starts gave a neutral form over 0.1 eV (4% of a typical gap) below the other first starts' in 1.0%, and such a form of another defect in 2.4%. That test covered only neutral states. r²SCAN+rVV10 relaxed the lowest few at each charge in the main cell of 108 sites at Γ, and HSE06, which has no dispersion here, relaxed the lowest few of those, and each charge's shape at the next. r²SCAN+rVV10 also tried HSE06's lowest. rev-vdW-DF2 relaxed only r²SCAN+rVV10's lowest, or failing that HSE06's. Each of these three functionals has its own lattice, which is held. Forces were brought under 0.025 eV/Å. The charges from −2 to +2 were tried. The screened hybrid is a single point on HSE06's structure. It is r²SCAN with a share of exact exchange that follows the sheet's calculated screening, from 5% at short range to 100% at long range. Spin–orbit coupling is only in the values that name it, which are single points with any moment along the normal. Each listed charge's lowest state in the main cell was tested by our DFT code's search for lower electronic states. A charged cell is corrected to a lone defect by our own form of the dielectric-slab correction (after Komsa and others, Phys. Rev. X 4, 031044), with r²SCAN+rVV10's static polarisabilities and the far atoms' potentials. The large cell has 243 sites.", "lab_check_and_known_error": "This kind missed its lab check for levels, sites and ionisation energies, and passed it for the type of doping. The levels were measured by tunnelling in Mo and W dichalcogenides on substrates, while these sheets are free, and are themselves uncertain by 0.1 to 0.35 eV. With spin–orbit shifts added, HSE06's one-electron levels missed 21 measured depths by 0.30 eV on average (14% of the gap, against a mark of 10%), mostly by being shallower, and ordered 87% of clearly different pairs rightly. Its charge transition levels missed 12 by 0.29 eV (15%), the screened hybrid's by 0.27 (14%), and both ordered only 55% rightly. HSE06 had the measured type of doping in 24 of 26 cases, and the site, shape or spin in 10 of 14, some of them measured on thicker crystals, and two hosts' ionisation energies missed by 3% on average. Before doubtful measurements were set aside those were 25 of 29, 10 of 15 and, for three hosts, 6%. No formation energy was checked against a measurement. In r²SCAN+rVV10, and mostly in Mo and W dichalcogenides, a cell about twice as large moved formation energies and levels by 0.02 eV on average (under 1% of the mean energy or gap), though a shallow carrier's can move by 0.2. In that functional VASP repeated 49 formation energies to 0.02 eV on average (0.7% of their mean size), and 99 levels to under 0.01 eV (0.3% of the gap). In 59 cases from across this kind, a search with three times the starts found an HSE06 state that was over 0.1 eV lower (4% of a typical gap) at 10 of 195 charges, by up to 0.85 eV, though at none in a Mo or W dichalcogenide.", "definitions": "A defect counts as named while its guests stay near their sites and no other atom leaves its own by most of a bond. Other defects of the same atoms, such as swaps, weren't searched in full. Charge transition levels are thermodynamic, between the lowest shapes and spins found at each charge, and include the weakly screened energy of charging a sheet in vacuum. Of the band gaps, only the screened hybrid's and G₀W₀'s have that energy too, so a level just beyond another method's edge (a negative depth) can be inside a free sheet's gap. The screened hybrid's depths can be a few tenths of an eV too large, as its gap is mostly wider than G₀W₀'s and lacks spin–orbit coupling. A substrate or a dielectric would narrow the gap, and make donors and acceptors shallower. A carrier spreads over the cell if its mean weight on the outer half of the atoms is over 60% of that on all. A charge that is only such a carrier isn't counted, and a method that doesn't hold a charge has no value for its levels. A defect that is positive at mid-gap acts as a donor, and one that is negative as an acceptor, while a neutral one may still be a deep trap. There two charges are given where a level lies within 0.1 eV, and a neutral defect's spread carrier counts as given up. The screening length is 2π times the in-plane polarisability. One-electron levels are Kohn–Sham eigenvalues above that method's valence band, aligned by the far atoms with no charge correction. They're among the ten bands on either side of the last filled one, less those that spread over the cell. Without spin or spin–orbit coupling each holds two electrons. HSE06's solid reservoirs have r²SCAN+rVV10's cells, which are scaled to its own minimum unless they hold layers, chains or molecules. In a limit that is rich in one of the host's elements, the monolayer sets the other's, and no further compound is considered. A method in which the monolayer is unstable against its elements has no such limits. Heights count from the bent sheet, and nearest atoms are in Å from the defect's middle, with z along the normal. Moments are Hirshfeld's. A small v is a vacancy.", "notes": ["The functionals differ over magnetic metals, and HSE06 suits them least, so formation energies from metallic Co are less sure, though the levels don't rest on that. In HSE06, r²SCAN+rVV10 and rev-vdW-DF2 that metal has 2.0, 1.7 and 1.6 μB, and a cohesion of 3.2, 4.9 and 5.2 eV an atom.", "Co_Mo–O_Te(+1) is counted, in r²SCAN+rVV10 and the runs that start from it, with a net spin of 0 μB.", "Co_Mo–O_Te(+1) has another spin within 0.05 eV in HSE06, so its spin is undecided.", "Co_Mo–O_Te(+1) has opposed moments in HSE06, which favours them, so it may be a broken-symmetry stand-in for the true spin state. Its largest moment is 2.1 μB there, and 0.0 in r²SCAN+rVV10.", "Co_Mo–O_Te(0) has another spin within 0.05 eV in HSE06, so its spin is undecided.", "Co_Mo–O_Te(0) has opposed moments in HSE06, which favours them, so it may be a broken-symmetry stand-in for the true spin state. Its largest moment is 2.1 μB there, and 0.5 in r²SCAN+rVV10.", "Co_Mo–O_Te(-1) is counted, in r²SCAN+rVV10 and the runs that start from it, with a net spin of 2 μB.", "Co_Mo–O_Te(-1) has another spin within 0.05 eV in HSE06, so its spin is undecided.", "Co_Mo–O_Te(-1) has opposed moments in HSE06, which favours them, so it may be a broken-symmetry stand-in for the true spin state. Its largest moment is 2.2 μB there, and 1.7 in r²SCAN+rVV10.", "Co_Mo–O_Te(-2) has another spin within 0.05 eV in HSE06, so its spin is undecided.", "Co_Mo–O_Te(-2) has opposed moments in HSE06, which favours them, so it may be a broken-symmetry stand-in for the true spin state. Its largest moment is 2.2 μB there, and 1.9 in r²SCAN+rVV10.", "In HSE06 the level to the charge +2 lies well inside the valence band, and isn't listed."], "host_values": {"lattice_constants_Å": {"HSE06": [3.512], "r²SCAN+rVV10": [3.54], "rev-vdW-DF2": [3.538]}, "bonds_in_HSE06_Å": {"Mo–Te": [2.7]}, "band_gap_eV": {"HSE06": 1.57, "screened hybrid": 1.9, "r²SCAN+rVV10": 1.17, "rev-vdW-DF2": 1.11, "r²SCAN+rVV10 with spin–orbit coupling": 1.04, "G₀W₀ from r²SCAN, on HSE06's structure": 1.67}, "valence_band_from_the_vacuum_eV": {"HSE06": -5.22, "screened hybrid": -5.4, "r²SCAN+rVV10": -5.08, "rev-vdW-DF2": -5.08, "r²SCAN+rVV10 with spin–orbit coupling": -4.95}, "static_screening_length_in_r²SCAN+rVV10_Å": 67.6, "carriers_trapped_by_the_perfect_sheet": {"about": "In the same cells and methods, the sheet with no defect was searched for a pair of holes or of electrons that traps itself, from joined atoms and broken bonds, and in HSE06 for a single carrier, from a few distortions. A positive depth means that they are lower trapped than in the band, and a negative one that the state is metastable. No barrier to trapping was calculated, and none of this was checked against a measurement.", "states": [{"carriers": "an electron", "structure_in_HSE06": "No bond is made or broken. The largest moment is 0.78 μB, on Mo.", "transition": "(0/-1)", "below_the_conduction_band_eV": {"HSE06": -0.06, "screened hybrid": 0.02}}, {"carriers": "two electrons", "structure_in_HSE06": "No bond is made or broken. The largest moment is 0.80 μB, on Mo.", "transition": "(0/-2)", "below_the_conduction_band_eV": {"HSE06": -0.33, "screened hybrid": -0.24}}]}, "formation_energy_eV_per_formula_unit": {"HSE06": -1.0, "r²SCAN+rVV10": -0.66, "rev-vdW-DF2": -0.53}}, "formation_energy_when_neutral_eV": {"from hcp Co, O₂ gas, bcc Mo and solid Te (P3_121)": {"HSE06": 0.87, "r²SCAN+rVV10": 0.43, "rev-vdW-DF2": 0.05, "r²SCAN+rVV10 in the large cell": 0.42}, "on the two limits": "They are lower bounds, since a guest's own compounds with the host's elements may form first, which can raise them by several eV.", "Mo-rich, with Co from hcp Co and O from O₂ gas": {"HSE06": 0.37, "r²SCAN+rVV10": 0.1, "rev-vdW-DF2": -0.22}, "Te-rich, with Co from hcp Co and O from O₂ gas": {"HSE06": -0.13, "r²SCAN+rVV10": -0.23, "rev-vdW-DF2": -0.48}}, "energy_to_part_it_into_its_two_neutral_defects_eV": {"HSE06": -0.06, "r²SCAN+rVV10": -0.17, "rev-vdW-DF2": -0.08}, "charge_with_the_Fermi_level_at_mid_gap": {"HSE06": "0 or -1", "screened hybrid": "0", "r²SCAN+rVV10": "0", "rev-vdW-DF2": "0"}, "charges_stable_within_the_gap": {"HSE06": [1, 0, -1], "screened hybrid": [1, 0, -1]}, "charge_transition_levels": [{"transition": "(+1/0)", "caution": "Some of these results are doubtful; see the notes after them.", "from_the_vacuum_eV": {"HSE06": -5.01, "screened hybrid": -4.88, "r²SCAN+rVV10": -5.01, "rev-vdW-DF2": -4.96, "r²SCAN+rVV10 with spin–orbit coupling": -4.98, "r²SCAN+rVV10 in the large cell": -4.99}, "above_the_valence_band_eV": {"HSE06": 0.2, "screened hybrid": 0.52, "r²SCAN+rVV10": 0.07, "rev-vdW-DF2": 0.12, "r²SCAN+rVV10 with spin–orbit coupling": -0.03, "r²SCAN+rVV10 in the large cell": 0.08}, "below_the_conduction_band_eV": {"HSE06": 1.37, "screened hybrid": 1.38, "r²SCAN+rVV10": 1.1, "rev-vdW-DF2": 0.98, "r²SCAN+rVV10 with spin–orbit coupling": 1.07, "r²SCAN+rVV10 in the large cell": 1.09}, "notes_on_the_results": {"caution": ["At the charge +1, r²SCAN+rVV10 has another shape or spin than HSE06, and rev-vdW-DF2 starts from that."]}}, {"transition": "(0/-1)", "caution": "Some of these results are doubtful; see the notes after them.", "from_the_vacuum_eV": {"HSE06": -4.46, "screened hybrid": -4.34, "r²SCAN+rVV10": -4.23, "rev-vdW-DF2": -4.03, "r²SCAN+rVV10 with spin–orbit coupling": -4.22, "r²SCAN+rVV10 in the large cell": -4.23}, "above_the_valence_band_eV": {"HSE06": 0.75, "screened hybrid": 1.06, "r²SCAN+rVV10": 0.84, "rev-vdW-DF2": 1.05, "r²SCAN+rVV10 with spin–orbit coupling": 0.72, "r²SCAN+rVV10 in the large cell": 0.85}, "below_the_conduction_band_eV": {"HSE06": 0.82, "screened hybrid": 0.84, "r²SCAN+rVV10": 0.33, "rev-vdW-DF2": 0.06, "r²SCAN+rVV10 with spin–orbit coupling": 0.31, "r²SCAN+rVV10 in the large cell": 0.32}, "notes_on_the_results": {"caution": ["At the charge -1, r²SCAN+rVV10 has another shape or spin than HSE06, and rev-vdW-DF2 starts from that."]}}, {"transition": "(-1/-2)", "from_the_vacuum_eV": {"HSE06": -3.49, "screened hybrid": -3.47, "r²SCAN+rVV10": -3.48, "rev-vdW-DF2": -3.43, "r²SCAN+rVV10 with spin–orbit coupling": -3.47, "r²SCAN+rVV10 in the large cell": -3.5}, "above_the_valence_band_eV": {"HSE06": 1.72, "screened hybrid": 1.93, "r²SCAN+rVV10": 1.59, "rev-vdW-DF2": 1.65, "r²SCAN+rVV10 with spin–orbit coupling": 1.48, "r²SCAN+rVV10 in the large cell": 1.57}, "below_the_conduction_band_eV": {"HSE06": -0.15, "screened hybrid": -0.03, "r²SCAN+rVV10": -0.42, "rev-vdW-DF2": -0.54, "r²SCAN+rVV10 with spin–orbit coupling": -0.44, "r²SCAN+rVV10 in the large cell": -0.4}, "notes_on_the_results": {"caution": ["In HSE06 and the screened hybrid the perfect sheet's own level for trapped electrons is deeper than this one or within 0.2 eV of it, so in this step the defect holds them little better, if at all. At the charge -1, r²SCAN+rVV10 has another shape or spin than HSE06, and rev-vdW-DF2 starts from that."]}}], "agreement_of_the_methods": "HSE06, r²SCAN+rVV10 and rev-vdW-DF2 agree on the sign of the formation energy from the elements, and span 0.82 eV, or 94% of the largest. HSE06, screened hybrid, r²SCAN+rVV10 and rev-vdW-DF2 agree on its charge at mid-gap, though a level lies close to there. From the vacuum, the 4 functionals' (+1/0) levels span 0.13 eV, or 8% of HSE06's gap. From the vacuum, the 4 functionals' (0/-1) levels span 0.43 eV, or 27% of HSE06's gap. From the vacuum, the 4 functionals' (-1/-2) levels span 0.06 eV, or 4% of HSE06's gap.", "states": [{"charge": 1, "method": "HSE06", "net_spin_μB": 2, "structure": "One Co lies 0.10 Å along the normal and 0.35 Å sideways from a site of Mo, with 1 O at 2.08 Å, 5 Te at 2.65, 2.67, 2.75 (×2) and 2.80 Å and 2 Mo at 3.08 and 3.17 Å. One O lies 0.94 Å inwards and 0.18 Å sideways from a site of Te, with 2 Mo at 1.97 and 2.02 Å and 1 Co at 2.08 Å. The two sites are 2.71 Å apart. Of the host's atoms, these have drawn together: Mo–Mo from 3.51 to 3.11 Å. The Co and the O are 2.08 Å apart.", "largest_moments_μB": ["Co 2.08", "Mo 0.53", "Mo 0.51", "Mo -0.47", "Mo -0.46", "Mo -0.30", "Mo 0.13"], "Bader_charges_e": ["Co +0.56", "O -1.12"], "one_electron_levels_in_the_gap_eV": {"HSE06": ["0.00: up, filled, 65% on Te, 25% on Mo, 8% on Co", "0.94: up, empty, 58% on Mo, 34% on Te, 5% on Co", "0.98: up, empty, 62% on Mo, 32% on Te", "1.05: up, empty, 72% on Te, 19% on Mo, 8% on Co", "0.83: down, empty, 68% on Mo, 28% on Te", "0.97: down, empty, 52% on Mo, 34% on Te, 13% on Co", "1.40: down, empty, 79% on Mo, 20% on Te"], "r²SCAN+rVV10 with spin–orbit coupling": ["0.33 (×2): empty", "0.69 (×2): empty", "0.82 (×2): empty", "0.99 (×2): empty"]}, "charge_correction_eV": 0.63, "nearest_atoms": ["Co 0.03 -0.93 -0.19", "O -0.03 0.93 0.74", "Mo 1.49 1.79 -0.17", "Mo -1.62 1.77 -0.18", "Te -1.60 -2.21 1.61", "Te 1.60 -2.25 1.64", "Te -1.65 -2.29 -1.75", "Te 1.64 -2.34 -1.76", "Te -0.04 0.94 -2.27", "Te 3.28 0.78 1.67", "Te -3.37 0.80 1.70", "Te -1.74 3.75 1.69", "Te 1.67 3.75 1.70", "Mo 3.44 -1.30 -0.05", "Mo -3.49 -1.23 -0.07", "Mo -1.77 -4.42 -0.02", "Mo 1.72 -4.45 -0.01", "Mo -0.03 4.84 -0.09", "Te 3.40 0.77 -1.83"], "next_states_found": [{"higher_by_eV": {"HSE06": 0.03}, "net_spin_μB": 0, "structure": "One Co lies 0.10 Å along the normal and 0.37 Å sideways from a site of Mo, with 1 O at 2.08 Å, 5 Te at 2.67 (×2), 2.75 (×2) and 2.77 Å and 2 Mo at 3.07 and 3.16 Å. One O lies 0.93 Å inwards and 0.19 Å sideways from a site of Te, with 2 Mo at 1.96 and 2.02 Å and 1 Co at 2.08 Å. The two sites are 2.71 Å apart. Of the host's atoms, these have drawn together: Mo–Mo from 3.51 to 3.11 Å. The Co and the O are 2.09 Å apart. Its moments are opposed (a broken-symmetry state), so this isn't a true gap between multiplets."}, {"higher_by_eV": {"HSE06": 0.13}, "net_spin_μB": 2, "structure": "One Co lies 0.09 Å along the normal and 0.37 Å sideways from a site of Mo, with 1 O at 2.03 Å, 5 Te at 2.62, 2.67 (×2), 2.70 and 2.72 Å and 2 Mo at 3.03 and 3.17 Å. One O lies 0.93 Å inwards and 0.13 Å sideways from a site of Te, with 2 Mo at 2.00 and 2.02 Å and 1 Co at 2.03 Å. The two sites are 2.71 Å apart. Of the host's atoms, these have drawn together: Mo–Mo from 3.51 to 3.14 Å. The Co and the O are 2.03 Å apart. Its moments are opposed (a broken-symmetry state), so this isn't a true gap between multiplets."}]}, {"charge": 0, "method": "HSE06", "net_spin_μB": 1, "structure": "One Co lies 0.10 Å along the normal and 0.42 Å sideways from a site of Mo, with 1 O at 2.07 Å, 5 Te at 2.71 (×3) and 2.78 (×2) Å and 2 Mo at 3.09 Å. One O lies 0.92 Å inwards and 0.22 Å sideways from a site of Te, with 2 Mo at 1.99 Å and 1 Co at 2.07 Å. The two sites are 2.71 Å apart. Of the host's atoms, these have drawn together: Mo–Mo from 3.51 to 3.10 Å. The Co and the O are 2.08 Å apart.", "largest_moments_μB": ["Co 2.13", "Mo 0.60", "Mo 0.59", "Mo -0.54", "Mo -0.54", "Mo -0.41", "Mo -0.41"], "Bader_charges_e": ["Co +0.63", "O -1.13"], "one_electron_levels_in_the_gap_eV": {"HSE06": ["0.05: up, filled, 65% on Te, 26% on Mo, 8% on Co", "0.17: up, filled, 62% on Mo, 30% on Te", "0.91: up, empty, 69% on Mo, 28% on Te", "1.03: up, empty, 51% on Mo, 44% on Te", "1.20: up, empty, 79% on Te, 13% on Mo, 7% on Co", "1.16: down, empty, 60% on Mo, 26% on Te, 8% on Co, 6% on O", "1.46: down, empty, 75% on Mo, 24% on Te"], "r²SCAN+rVV10 with spin–orbit coupling": ["0.09: filled", "0.13: filled", "0.71 (×2): empty", "0.77: empty", "0.86: empty"]}, "nearest_atoms": ["Co 0.00 -0.92 -0.19", "O 0.00 0.92 0.77", "Mo 1.55 1.76 -0.16", "Mo -1.55 1.75 -0.16", "Te 1.62 -2.28 1.62", "Te -1.62 -2.28 1.62", "Te 1.67 -2.37 -1.75", "Te -1.67 -2.37 -1.75", "Te 0.00 0.88 -2.24", "Te 3.33 0.73 1.67", "Te -3.33 0.73 1.67", "Te -1.71 3.71 1.71", "Te 1.71 3.71 1.71", "Mo -3.54 -1.35 -0.06", "Mo 3.54 -1.35 -0.06", "Mo 1.76 -4.49 -0.03", "Mo -1.76 -4.49 -0.03", "Mo 0.00 4.79 -0.08", "Te 3.45 0.72 -1.82", "Te -3.45 0.72 -1.82"], "next_states_found": [{"higher_by_eV": {"HSE06": 0.02}, "net_spin_μB": 3, "structure": "One Co lies 0.09 Å along the normal and 0.39 Å sideways from a site of Mo, with 1 O at 2.07 Å, 5 Te at 2.69 (×2) and 2.76 (×3) Å and 2 Mo at 3.09 and 3.12 Å. One O lies 0.93 Å inwards and 0.21 Å sideways from a site of Te, with 2 Mo at 1.98 and 2.00 Å and 1 Co at 2.07 Å. The two sites are 2.71 Å apart. Of the host's atoms, these have drawn together: Mo–Mo from 3.51 to 3.10 Å. The Co and the O are 2.06 Å apart. Its moments are opposed (a broken-symmetry state), so this isn't a true gap between multiplets."}, {"higher_by_eV": {"HSE06": 0.1}, "net_spin_μB": 3, "structure": "One Co lies 0.10 Å along the normal and 0.40 Å sideways from a site of Mo, with 1 O at 2.01 Å, 5 Te at 2.59 and 2.71 (×4) Å and 2 Mo at 3.06 Å. One O lies 0.92 Å inwards and 0.15 Å sideways from a site of Te, with 1 Co at 2.01 Å and 2 Mo at 2.01 Å. The two sites are 2.71 Å apart. Of the host's atoms, these have drawn together: Mo–Mo from 3.51 to 3.13 Å. The Co and the O are 2.02 Å apart. Its moments are opposed (a broken-symmetry state), so this isn't a true gap between multiplets."}]}, {"charge": -1, "method": "HSE06", "net_spin_μB": 4, "structure": "One Co lies 0.10 Å along the normal and 0.37 Å sideways from a site of Mo, with 1 O at 2.07 Å, 5 Te at 2.70 (×2), 2.75 and 2.77 (×2) Å and 2 Mo at 3.12 Å. One O lies 0.94 Å inwards and 0.19 Å sideways from a site of Te, with 2 Mo at 1.99 Å and 1 Co at 2.07 Å. The two sites are 2.71 Å apart. Of the host's atoms, these have drawn together: Mo–Mo from 3.51 to 3.10 Å. The Co and the O are 2.06 Å apart.", "largest_moments_μB": ["Co 2.21", "Mo 0.85", "Mo 0.85", "Mo 0.66", "Mo 0.65", "Mo -0.38", "Mo -0.38"], "Bader_charges_e": ["Co +0.64", "O -1.13"], "one_electron_levels_in_the_gap_eV": {"HSE06": ["0.09 (×2): up, filled, 62% on Mo, 36% on Te", "0.18: up, filled, 50% on Te, 38% on Mo, 7% on Co, 5% on O", "1.28: up, empty, 80% on Te, 13% on Mo, 7% on Co", "1.45: up, empty, 59% on Mo, 37% on Te", "1.23: down, empty, 62% on Mo, 25% on Te, 8% on Co, 5% on O", "1.37: down, empty, 68% on Mo, 30% on Te"], "r²SCAN+rVV10 with spin–orbit coupling": ["0.12: filled", "0.20 (×2): filled", "0.35: filled", "0.80: empty", "0.96: empty"]}, "charge_correction_eV": 0.65, "nearest_atoms": ["Co 0.00 -0.92 -0.18", "O 0.00 0.92 0.75", "Mo -1.55 1.78 -0.17", "Mo 1.55 1.78 -0.17", "Te 1.64 -2.26 1.61", "Te -1.64 -2.26 1.61", "Te 1.69 -2.35 -1.74", "Te -1.69 -2.35 -1.74", "Te 0.00 0.90 -2.24", "Te -3.33 0.76 1.67", "Te 3.33 0.76 1.67", "Te -1.70 3.73 1.70", "Te 1.71 3.73 1.70", "Mo 3.56 -1.31 -0.06", "Mo -3.56 -1.31 -0.06", "Mo 1.95 -4.44 -0.02", "Mo -1.95 -4.44 -0.01", "Mo 0.00 4.82 -0.09", "Te -3.45 0.75 -1.83", "Te 3.45 0.75 -1.83"], "next_states_found": [{"higher_by_eV": {"HSE06": 0.04}, "net_spin_μB": 2, "structure": "One Co lies 0.10 Å along the normal and 0.43 Å sideways from a site of Mo, with 1 O at 2.06 Å, 5 Te at 2.70 (×2), 2.73, 2.76 and 2.78 Å and 2 Mo at 3.07 and 3.10 Å. One O lies 0.93 Å inwards and 0.23 Å sideways from a site of Te, with 2 Mo at 1.98 Å and 1 Co at 2.06 Å. The two sites are 2.71 Å apart. Of the host's atoms, these have drawn together: Mo–Mo from 3.51 to 3.10 Å. The Co and the O are 2.05 Å apart. Its moments are opposed (a broken-symmetry state), so this isn't a true gap between multiplets."}, {"higher_by_eV": {"HSE06": 0.32}, "net_spin_μB": 2, "structure": "One Co lies 0.27 Å along the normal and 0.53 Å sideways from a site of Mo, with 5 Te at 2.51, 2.54, 2.56, 2.59 and 2.82 Å and 2 Mo at 3.15 and 3.22 Å. One O lies 0.78 Å inwards and 0.47 Å sideways from a site of Te, with 2 Mo at 1.91 and 1.95 Å. The two sites are 2.71 Å apart. Of the host's atoms, these have drawn together: Mo–Mo from 3.51 to 3.07 Å. The Co and the O are 3.30 Å apart. Its moments are opposed (a broken-symmetry state), so this isn't a true gap between multiplets."}]}, {"charge": -2, "method": "HSE06", "net_spin_μB": 3, "structure": "One Co lies 0.10 Å along the normal and 0.36 Å sideways from a site of Mo, with 1 O at 2.09 Å, 5 Te at 2.70 (×2), 2.73 and 2.75 (×2) Å and 2 Mo at 3.15 Å. One O lies 0.96 Å inwards and 0.21 Å sideways from a site of Te, with 2 Mo at 1.98 Å and 1 Co at 2.09 Å. The two sites are 2.71 Å apart. Of the host's atoms, these have drawn together: Mo–Mo from 3.51 to 3.10 Å. The Co and the O are 2.09 Å apart.", "largest_moments_μB": ["Co 2.22", "Mo 0.79", "Mo 0.74", "Mo 0.68", "Mo -0.57", "Mo -0.38", "Mo -0.35"], "Bader_charges_e": ["Co +0.66", "O -1.13"], "one_electron_levels_in_the_gap_eV": {"HSE06": ["0.09: up, filled, 62% on Mo, 33% on Te", "0.18: up, filled, 54% on Mo, 41% on Te", "0.32: up, filled, 56% on Te, 35% on Mo, 7% on Co", "0.69: up, filled, 55% on Mo, 40% on Te", "1.40: up, empty, 79% on Te, 13% on Mo, 8% on Co", "0.36: down, filled, 67% on Mo, 29% on Te", "1.30: down, empty, 61% on Mo, 26% on Te, 7% on Co, 6% on O"], "r²SCAN+rVV10 with spin–orbit coupling": ["0.25 (×2): filled", "0.42 (×2): filled", "0.58: filled"]}, "charge_correction_eV": 2.6, "nearest_atoms": ["Co 0.00 -0.94 -0.19", "O 0.00 0.94 0.72", "Mo 1.55 1.80 -0.17", "Mo -1.55 1.79 -0.17", "Te 1.64 -2.23 1.56", "Te -1.65 -2.26 1.57", "Te 1.71 -2.33 -1.73", "Te -1.71 -2.36 -1.73", "Te 0.00 0.91 -2.24", "Te -3.33 0.76 1.66", "Te 3.34 0.76 1.66", "Te 1.71 3.74 1.70", "Te -1.71 3.74 1.70", "Mo -3.61 -1.31 -0.06", "Mo 3.63 -1.31 -0.06", "Mo 1.87 -4.46 -0.02", "Mo -1.88 -4.46 -0.02", "Mo 0.00 4.83 -0.09", "Te -3.45 0.76 -1.83", "Te 3.45 0.76 -1.82"], "next_states_found": [{"higher_by_eV": {"HSE06": 0.02}, "net_spin_μB": 1, "structure": "One Co lies 0.08 Å along the normal and 0.36 Å sideways from a site of Mo, with 1 O at 2.07 Å, 5 Te at 2.66, 2.69, 2.72, 2.74 and 2.83 Å and 2 Mo at 3.08 and 3.27 Å. One O lies 0.98 Å inwards and 0.18 Å sideways from a site of Te, with 2 Mo at 1.97 and 2.02 Å and 1 Co at 2.07 Å. The two sites are 2.70 Å apart. Of the host's atoms, these have drawn together: Mo–Mo from 3.51 to 3.10 Å. The Co and the O are 2.08 Å apart. Its moments are opposed (a broken-symmetry state), so this isn't a true gap between multiplets."}, {"higher_by_eV": {"HSE06": 0.13}, "net_spin_μB": 5, "structure": "One Co lies 0.11 Å along the normal and 0.35 Å sideways from a site of Mo, with 1 O at 2.09 Å, 5 Te at 2.73, 2.79 (×2) and 2.83 (×2) Å and 2 Mo at 3.14 Å. One O lies 0.95 Å inwards and 0.19 Å sideways from a site of Te, with 2 Mo at 1.99 Å and 1 Co at 2.09 Å. The two sites are 2.71 Å apart. Of the host's atoms, these have drawn together: Mo–Mo from 3.51 to 3.10 Å. The Co and the O are 2.08 Å apart. Its moments are opposed (a broken-symmetry state), so this isn't a true gap between multiplets."}]}], "lowest_neutral_shapes_of_the_search": [{"method": "r²SCAN+rVV10, roughly, in the small cell", "above_the_lowest_eV": 0.0, "net_spin_μB": 1, "structure": "One Co lies 0.12 Å along the normal and 0.49 Å sideways from a site of Mo, with 1 O at 1.96 Å, 5 Te at 2.53, 2.62 (×2), 2.70 and 2.72 Å and 2 Mo at 2.96 and 3.04 Å. One O lies 0.89 Å inwards and 0.12 Å sideways from a site of Te, with 1 Co at 1.96 Å and 2 Mo at 2.02 Å. The two sites are 2.71 Å apart. Of the host's atoms, these have drawn together: Mo–Mo from 3.54 to 3.16 Å and Te–Te from 3.54 to 3.14 Å. The Co and the O are 1.97 Å apart."}, {"method": "r²SCAN+rVV10, roughly, in the small cell", "above_the_lowest_eV": 0.02, "net_spin_μB": 1, "structure": "One Co lies 0.30 Å along the normal and 0.45 Å sideways from a site of Mo, with 5 Te at 2.48, 2.51, 2.55, 2.59 and 2.64 Å and 2 Mo at 3.17 and 3.31 Å. One O lies 0.74 Å inwards and 0.43 Å sideways from a site of Te, with 2 Mo at 1.93 and 1.97 Å. The two sites are 2.71 Å apart. Of the host's atoms, these have drawn together: Mo–Mo from 3.54 to 3.12 Å. The Co and the O are 3.22 Å apart."}, {"method": "r²SCAN+rVV10, roughly, in the small cell", "above_the_lowest_eV": 0.22, "net_spin_μB": 1, "structure": "One Co lies 0.24 Å sideways from a site of Mo, with 1 O at 2.12 Å, 5 Te at 2.59, 2.62 (×2), 2.67 and 2.92 Å and 2 Mo at 3.14 and 3.35 Å. One O lies 0.96 Å inwards and 0.10 Å sideways from a site of Te, with 2 Mo at 1.99 and 2.01 Å and 1 Co at 2.12 Å. The two sites are 2.72 Å apart. Of the host's atoms, these have drawn together: Mo–Mo from 3.54 to 3.13 Å. The Co and the O are 2.12 Å apart."}, {"method": "r²SCAN+rVV10, roughly, in the small cell", "above_the_lowest_eV": 1.06, "net_spin_μB": 1, "structure": "One Te lies 1.03 Å inwards and 0.57 Å sideways from a site of Te, with 1 O at 2.06 Å, 1 Co at 2.36 Å and 2 Mo at 2.69 Å. One Co lies 0.17 Å along the normal and 0.82 Å sideways from a site of Mo, with 5 Te at 2.36, 2.51 (×3) and 2.53 Å and 2 Mo at 2.92 and 2.98 Å. One O lies 0.83 Å inwards and 0.52 Å sideways from a site of Te, with 1 Te at 2.06 Å and 2 Mo at 2.11 and 2.13 Å. The Co and the O are 3.58 Å apart."}], "run_times": ["r²SCAN+rVV10 single point in our DFT code (36 atoms): 14 s on 4 vCPUs (AMD EPYC).", "r²SCAN+rVV10 rough relaxations of the search, up to eight in turn, in our DFT code, 21 runs (36 atoms): 129 to 2,038 s each on 4 vCPUs (AMD EPYC 9755).", "relaxations with a learned potential, and not DFT (36 atoms): 3 s on one shared H100.", "r²SCAN+rVV10 single point in our DFT code, 7 runs (108 atoms): 46 to 429 s each on 16 vCPUs (AMD EPYC, AMD EPYC 9755, Intel Xeon 6975P-C).", "r²SCAN+rVV10 relaxation in our DFT code, 23 runs (108 atoms): 206 to 1,632 s each on 16 vCPUs (AMD EPYC 9755, Intel Xeon 6975P-C, Intel Xeon Platinum 8375C, Intel Xeon Platinum 8488C).", "HSE06 single point in our DFT code (108 atoms): 408 s on 16 vCPUs (AMD EPYC).", "HSE06 relaxation in our DFT code, 31 runs (108 atoms): 20 to 132 s each on one H100.", "HSE06 search for a lower electronic state in our DFT code, 6 runs (108 atoms): 138 to 251 s each on one H100.", "r²SCAN+rVV10 search for a lower electronic state in our DFT code, 6 runs (108 atoms): 1,132 to 3,963 s each on 16 vCPUs (AMD EPYC 9755, Intel Xeon 6975P-C).", "screened hybrid single point in our DFT code (108 atoms): 43 s on one H200.", "screened hybrid single point with a search for a lower electronic state in our DFT code, 5 runs (108 atoms): 211 to 264 s each on one H100.", "rev-vdW-DF2 single point in our DFT code (108 atoms): 52 s on 16 vCPUs (AMD EPYC).", "rev-vdW-DF2 relaxation with a search for a lower electronic state in our DFT code, 5 runs (108 atoms): 206 to 716 s each on 16 vCPUs (AMD EPYC 9755).", "r²SCAN+rVV10 spin–orbit single point in our DFT code (108 atoms): 17 s on one H100.", "r²SCAN+rVV10 spin–orbit single point with a search for a lower electronic state in our DFT code, 5 runs (108 atoms): 30 to 108 s each on one H100.", "r²SCAN+rVV10 single point in our DFT code (243 atoms): 19 s on one H200.", "r²SCAN+rVV10 relaxation in our DFT code, 5 runs (243 atoms): 27 to 73 s each on one H100.", "r²SCAN+rVV10 search for a lower electronic state in our DFT code, in which at least one calculation stopped for want of memory, 2 runs (108 atoms): 519 to 677 s each on 16 vCPUs (AMD EPYC 9755, Intel Xeon 6975P-C).", "r²SCAN+rVV10 search for a lower electronic state in our DFT code, 2 runs (108 atoms): 45 to 113 s each on one H100."]}